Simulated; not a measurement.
{"formula": "ScHfSnC", "space_group": "P-3m1", "property": "orbital make-up of the electronic states", "method": {"name": "r²SCAN, with Löwdin's projections of the states", "program": "our DFT code", "known_error": "In our tests on 61 crystals, our DFT code and VASP agreed within 0.05 eV on a centre and 1 point on a share nine times in ten, but another choice of orbitals often changes a share by 10 to 60% of itself, and typically moves a centre by 0.1 eV, or by 0.3 for an early metal's d and 0.7 for a metal's p."}, "notes": ["Our DFT code projects the states on free atoms' orbitals, made orthogonal by Löwdin's method, and our own script averages over energy, so counts and shares are approximate.", "A shell's centre is the mean energy of the middle 80% of its filled states, over all its element's atoms, and its marks are the means around their 10% and 90% points. Its count includes its share of the bonds, so a formally empty shell has one too.", "Energies are from the Fermi level, and states are counted down to −17 eV. A shell may have gaps between its marks, so its centre is a mean and needn't be a level. Weight in a distant band can pull a mark far out, and the centre too.", "Densities of states are of both spins, and are converged to about 5%, except beside narrow peaks and in dips. Those at the Fermi level are averaged over about 0.1 eV, so beside a steep edge they take in its tail.", "The rest of the states lies in shells that aren't named, such as most elements' outer s, or in no orbital, as between the atoms. Most metals' empty p shells aren't projected on, so their neighbours' counts and shares take in part of that weight.", "The d shell of Sc is wide enough to take in part of the neighbours' states, so its weight in the filled states and at the Fermi level can be too high.", "These states are calculated without spin–orbit coupling, which would split Hf 5d and Sn 5p."], "values": {"filled_shells": {"Sc 3d": {"electrons_per_atom": 1.8, "centre_eV": -2.37, "lower_mark_eV": null, "upper_mark_eV": -0.6}, "Hf 5d": {"electrons_per_atom": 2.9, "centre_eV": null, "lower_mark_eV": null, "upper_mark_eV": -0.9}, "Sn 5s": {"electrons_per_atom": 1.5, "centre_eV": -7.51, "lower_mark_eV": -9.9, "upper_mark_eV": -3.3}, "Sn 5p": {"electrons_per_atom": 2.8, "centre_eV": -2.94, "lower_mark_eV": null, "upper_mark_eV": -1.2}, "C 2p": {"electrons_per_atom": 3.4, "centre_eV": -3.03, "lower_mark_eV": -5.0, "upper_mark_eV": -1.7}}, "states_at_the_fermi_level_per_eV_per_atom": 0.42, "mean_states_per_eV_per_atom_in_ranges_from_the_fermi_level": {"−1.5 to 0 eV": 0.24, "−0.3 to 0 eV": 0.3, "0 to 0.3 eV": 0.43, "0 to 1.5 eV": 0.42}, "shares_at_the_fermi_level_percent": {"Sc 3d": 51, "Hf 5d": 26, "Sn 5p": 14, "C 2p": 2, "Sn 5s": 1, "the rest": 5}, "states_at_the_fermi_level_per_eV_per_atom_of_its_element": {"Sc 3d": 0.86, "Hf 5d": 0.44, "Sn 5s": 0.023, "Sn 5p": 0.23, "C 2p": 0.036}}, "structure": {"cell": {"a": 3.358, "c": 14.546}, "sites": [["Sc", "2d", "1/3", "2/3", 0.0827], ["Hf", "2d", "1/3", "2/3", 0.4163], ["Sn", "2d", "1/3", "2/3", 0.7472], ["C", "1a", 0, 0, 0], ["C", "1b", 0, 0, 0.5]], "relaxed_in": "r²SCAN", "starting_structure": "a calculated one from the Open Quantum Materials Database"}, "ground_state": {"method": "r²SCAN", "program": "our DFT code", "energy_above_hull_meV_per_atom": 75, "magnetic_order": "none"}, "notes_on_the_results": {"notes": ["Part of Hf 5d lies far down, among the s bands, which pull its lower mark down to −8.6 eV, and can pull its centre too, which comes out at −3.27 eV, so neither is given as a value.", "Part of Sc 3d lies far down, among the s bands, which pull its lower mark down to −7.3 eV, so that isn't given as a value.", "Part of Sn 5p lies far down, among the s bands, which pull its lower mark down to −7.0 eV, so that isn't given as a value.", "Within 1.5 eV of the Fermi level the density of states, per eV and atom and averaged over about 0.1 eV, is highest (0.79) at the lower end of that range. Within 1.5 eV of the Fermi level it is lowest (0.16) at −0.50 eV."]}, "run_times": {"this_property": ["Our DFT code, r²SCAN single point with density of states (8 atoms, 432 k-points, 2,645-point k-mesh for the density of states): 24 s on 16 vCPUs (Intel Xeon)."]}}